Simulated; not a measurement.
{"formula": "Sc2NiAl4Si2", "space_group": "I4/mmm", "property": "orbital make-up of the electronic states", "method": {"name": "r²SCAN, with Löwdin's projections of the states", "program": "our DFT code", "known_error": "In our tests on 61 crystals, our DFT code and VASP agreed within 0.05 eV on a centre and 1 point on a share nine times in ten, but another choice of orbitals often changes a share by 10 to 60% of itself, and typically moves a centre by 0.1 eV, or by 0.3 for an early metal's d and 0.7 for a metal's p."}, "notes": ["Our DFT code projects the states on free atoms' orbitals, made orthogonal by Löwdin's method, and our own script averages over energy, so counts and shares are approximate.", "A shell's centre is the mean energy of the middle 80% of its filled states, over all its element's atoms, and its marks are the means around their 10% and 90% points. Its count includes its share of the bonds, so a formally empty shell has one too.", "Energies are from the Fermi level, and states are counted down to −12 eV, or −17 for Sc 3d, Al 3p and Si 3p. A shell may have gaps between its marks, so its centre is a mean and needn't be a level. Weight in a distant band can pull a mark far out, and the centre too.", "Densities of states are of both spins, and are converged to about 5%, except beside narrow peaks and in dips. Those at the Fermi level are averaged over about 0.1 eV, so beside a steep edge they take in its tail.", "The rest of the states lies in shells that aren't named, such as most elements' outer s, or in no orbital, as between the atoms. Most metals' empty p shells aren't projected on, so their neighbours' counts and shares take in part of that weight.", "The d shell of Sc is wide enough to take in part of the neighbours' states, so its weight in the filled states and at the Fermi level can be too high."], "structure": {"cell": {"a": 3.987, "c": 18.611}, "sites": [["Sc", "4e", 0, 0, 0.1884], ["Ni", "2a", 0, 0, 0], ["Al", "8g", 0, 0.5, 0.0711], ["Si", "4e", 0, 0, 0.334]], "relaxed_in": "r²SCAN", "starting_structure": "a calculated one, made by putting other elements into a structure from the Materials Project or the Crystallography Open Database and relaxing it with the learned potential PET-OMat"}, "values": {"filled_shells": {"Sc 3d": {"electrons_per_atom": 2.0, "centre_eV": -2.22, "lower_mark_eV": -6.1, "upper_mark_eV": -0.3}, "Ni 3d": {"electrons_per_atom": 8.9, "centre_eV": -3.3, "lower_mark_eV": -4.6, "upper_mark_eV": -2.2}, "Al 3p": {"electrons_per_atom": 2.2, "centre_eV": -4.69, "lower_mark_eV": -9.4, "upper_mark_eV": -1.4}, "Si 3p": {"electrons_per_atom": 3.1, "centre_eV": -3.42, "lower_mark_eV": -6.4, "upper_mark_eV": -1.5}}, "states_at_the_fermi_level_per_eV_per_atom": 0.32, "mean_states_per_eV_per_atom_in_ranges_from_the_fermi_level": {"−1.5 to 0 eV": 0.29, "−0.3 to 0 eV": 0.29, "0 to 0.3 eV": 0.37, "0 to 1.5 eV": 0.5}, "shares_at_the_fermi_level_percent": {"Sc 3d": 47, "Al 3p": 19, "Si 3p": 14, "Ni 3d": 6, "the rest": 14}, "states_at_the_fermi_level_per_eV_per_atom_of_its_element": {"Sc 3d": 0.67, "Ni 3d": 0.18, "Al 3p": 0.14, "Si 3p": 0.2}}, "ground_state": {"method": "r²SCAN", "program": "our DFT code", "energy_above_hull_meV_per_atom": 7, "magnetic_order": "none"}, "notes_on_the_results": {"notes": ["Within 1.5 eV of the Fermi level the density of states, per eV and atom and averaged over about 0.1 eV, is highest (0.78) at +0.95 eV. Within 1.5 eV of the Fermi level it is lowest (0.21) at −1.30 eV."]}, "run_times": {"this_property": ["Our DFT code, r²SCAN single point with density of states (9 atoms, 9×9×9 k-mesh, 17×17×17 k-mesh for the density of states): 20 s on 16 vCPUs (AMD EPYC)."]}}